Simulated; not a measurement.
{"formula": "LaAg3Cl6", "space_group": "R-3", "property": "effective masses", "method": {"name": "r²SCAN+rVV10 without spin–orbit coupling or phonons, as the bare bands' conductivity masses, averaged over each edge's carriers at 300 K", "program": "The DFT code and BoltzTraP2 26.3.1", "known_error": "We have no test on bands as narrow as its holes', whose masses depend strongly on the functional, and whose real carriers often hop as small polarons, while in our tests the electrons' masses of 12 semiconductors were 8% off HSE06's."}, "notes": ["A carrier's mass is the harmonic mean over directions.", "The distance to the next band is the least at one k-point, among the states within 0.1 eV of the edge.", "Coordinates of k are in the reciprocal axes of the conventional cell.", "The remaining notes are on the crystal's structure and ground state.", "r²SCAN+rVV10 puts Cu's and Ag's filled d levels too high, so such a compound's gap is typically 1 to 2 eV too narrow, and can close."], "caution": "Some of these results are doubtful; see the notes after them.", "values": {"electron_mass_mₑ": 0.53, "electron_masses_by_direction_mₑ": {"in the ab plane": 0.53, "along c": 0.52}, "electron_density_of_states_mass_mₑ": 0.49, "effective_density_of_conduction_states_at_300_K_per_cm3": 8.7e+18, "conduction_bottom_at": "Γ", "distance_to_the_next_conduction_band_eV": 0.18, "hole_mass_mₑ": 7.3, "hole_masses_by_direction_mₑ": {"in the ab plane": 6.1, "along c": 12}, "hole_density_of_states_mass_mₑ": 16, "effective_density_of_valence_states_at_300_K_per_cm3": 1.6e+21, "valence_top_at": "near k = (0.44, −0.28, 0.22)", "distance_to_the_next_valence_band_eV": 0.0}, "structure": {"cell": {"a": 6.768, "c": 19.72}, "sites": [["Ag", "3a", 0, 0, 0], ["Ag", "6c", 0, 0, 0.3182], ["La", "3b", 0, 0, 0.5], ["Cl", "18f", 0.0039, 0.3478, 0.2543]], "relaxed_in": "r²SCAN+rVV10", "starting_structure": "a calculated one from the Alexandria database"}, "ground_state": {"method": "r²SCAN+rVV10", "program": "dft", "energy_above_hull_meV_per_atom": 80, "magnetic_order": "none"}, "notes_on_the_results": {"notes": ["A check of the slopes at some points suggests that the interpolation makes the holes about 9% too heavy.", "The remaining notes are on the crystal's structure and ground state.", "The crystal's relaxation began in space group P-1 with 10 atoms in the primitive cell, and ended within 0.03 Å of the higher symmetry of space group R-3."]}, "run_times": {"this_property": ["r²SCAN+rVV10 single point with band energies, 5 runs (10 atoms, 48 k-points): from 12 s (bands at 112 k-points) to 19 s (bands at 320 k-points) on 16 vCPUs (Intel Xeon), summing to 78 s.", "r²SCAN+rVV10 single point with band energies (10 atoms, 48 k-points, bands at 1 k-point): 13 s on 4 vCPUs (Intel Xeon).", "BoltzTraP2, band interpolation and Boltzmann transport (10 atoms, 14 bands, 643 irreducible k-points): 14 s on 4 vCPUs (AMD EPYC).", "Together these used 23 vCPU-minutes."]}}